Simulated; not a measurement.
{"formula": "Y5Rh2Au", "space_group": "I4/mcm", "property": "electric field gradients and quadrupole couplings", "method": {"name": "r²SCAN", "program": "dft", "known_error": "These runs use the DFT code's usual PAW data, as the ground state did."}, "notes": ["The gradients are for atoms at rest. Vzz is the tensor's principal value of largest size. A coupling is the size of eQVzz/h, for the isotope's tabulated quadrupole moment Q (Stone, IAEA, INDC(NDS)-0833, 2021). A site's number counts its element's sites in the structure's order.", "Spin–orbit coupling is left out, which can move the gradients at and beside Au. In our tests it moved some heavy elements' by next to nothing, and Bi's in Bi₂Se₃ by over half.", "The gradients are those of the magnetic state, whose order, uneven filling of the orbitals or slight distortion can give a site a gradient or an asymmetry that the structure's symmetry forbids. Where it makes a site's atoms differ, the largest is given. An NQR line leaves out the hyperfine field of that order, which would split it."], "caution": "Some of these results are doubtful; see the notes after them.", "values": {"sites": {"Y1": {"Vzz_1e21_V_per_m2": 5.04, "asymmetry": 0.0}, "Y2": {"Vzz_1e21_V_per_m2": -1.55, "asymmetry": 0.88}, "Rh": {"Vzz_1e21_V_per_m2": -7.15, "asymmetry": 0.19}, "Au": {"Vzz_1e21_V_per_m2": -0.4, "asymmetry": 0.0, "Vzz_axis": "along c (towards a neighbouring Y)", "isotope": "197Au", "quadrupole_coupling_size_MHz": 5.36, "highest_NQR_line_MHz": 2.68}}}, "structure": {"cell": {"a": 7.582, "c": 13.55}, "sites": [["Y", "4c", 0, 0, 0], ["Y", "16l", 0.1653, 0.6653, 0.1393], ["Rh", "8h", 0.3648, 0.8648, 0], ["Au", "4a", 0, 0, 0.25]], "relaxed_in": "r²SCAN", "starting_structure": "a calculated one from the Alexandria database"}, "ground_state": {"method": "r²SCAN", "program": "dft", "energy_above_hull_meV_per_atom": 8, "magnetic_order": "ferromagnetic", "kind_of_order_is_decided_in_this_method": false}, "notes_on_the_results": {"notes": ["At Au, a coarser mesh of k-points changes the gradient by 21%.", "The gradient at Au is less sure than the known error says. Those of linear gold(I) were 11 to 38% too small, and those of square-planar gold(III) up to 1.9 mm/s off, most of all where the measured one is near zero.", "At Y1, Y2 and Rh, a coarser mesh of k-points may change the gradient by up to a quarter, or by 0.04 × 10²¹ V/m² where it is small.", "Where the asymmetry is near 1, Vzz's sign and axis say little.", "The remaining notes are on the crystal's structure and ground state.", "The magnetic order is undecided, since the lowest states are too close to rank with confidence. DFT often gives a metal weak moments that the real one lacks, so this one's may not be real."]}, "run_times": {"this_property": ["r²SCAN single point with electric field gradients (16 atoms, 600 k-points, spin-polarised): 2.4 min on 16 vCPUs (Intel Xeon).", "r²SCAN single point with electric field gradients on a coarser k-mesh as a check (16 atoms, 245 k-points, spin-polarised): 3.4 min on 4 vCPUs (Intel Xeon).", "Together these used 51 vCPU-minutes."]}}